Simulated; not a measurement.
{"formula": "Cs2U3OsO12", "space_group": "R-3m", "property": "band gap", "method": {"name": "HSE06, without phonons or spin–orbit coupling", "program": "dft", "known_error": "We have no test on such magnets, and in our tests on four magnetic dioxides of actinides HSE06 missed the measured gap by 0.3 eV on average."}, "notes": ["Whether the gap is direct is judged in the zone of the magnetic cell, which is twice as large as the crystal's primitive cell and folds its bands.", "HSE06 with spin–orbit coupling isn't set up here for magnets.", "Spin–orbit coupling, which is left out, splits a partly filled f shell, and may change this gap markedly.", "The remaining notes are on the crystal's structure and ground state.", "A partly filled 5f shell has several states in r²SCAN, and a calculation can end in one that is up to 0.1 eV per atom above the lowest, with another gap and another ranking of the magnetic orders.", "The ground state's moments on uranium are the spins alone, without the orbital moments that spin–orbit coupling brings. The real moments on uranium, and their order, may be quite different, or they may vanish.", "Without a U, r²SCAN can turn an insulating oxide or halide with moments into a metal.", "The magnetic orders were compared without spin–orbit coupling, which is strong on Os, and can change which is lowest.", "r²SCAN can give a metal moments that are too large, or that the real one lacks, and can choose the wrong order."], "caution": "Some of these results are doubtful; see the notes after them.", "values": {"band_gap_eV": 1.73, "gap_type": "direct", "least_direct_gap_eV": 1.73, "band_gap_with_spin_orbit_eV": null}, "structure": {"cell": {"a": 7.861, "c": 18.331}, "sites": [["Cs", "6c", 0, 0, 0.3716], ["U", "9d", 0.5, 0, 0.5], ["Os", "3a", 0, 0, 0], ["O", "18h", 0.1174, 0.8826, 0.9403], ["O", "18h", 0.1273, 0.8727, 0.1939]], "relaxed_in": "r²SCAN", "starting_structure": "a calculated one from the Alexandria database"}, "ground_state": {"method": "r²SCAN", "program": "dft", "energy_above_hull_meV_per_atom": 20, "band_gap_eV": 0.0, "band_gap_with_spin_orbit_eV": 0.0, "magnetic_order": "antiferromagnetic", "kind_of_order_is_decided_in_this_method": false}, "notes_on_the_results": {"notes": ["HSE06's state is the lower of two that were found with the d or f orbitals filled differently, by 33 meV per atom.", "HSE06 can hold up moments and open a false gap in a compound of a 4d or 5d metal that is really a metal, as many ruthenates and molybdates are.", "The structure was relaxed as a metal's, since r²SCAN leaves it no gap.", "The remaining notes are on the crystal's structure and ground state.", "The magnetic order is undecided, since the lowest states are too close to rank with confidence.", "In its magnetic order, a distortion strains the crystal by up to 0.3% and shifts atoms by up to 0.03 Å, which is averaged out in the structure that is given.", "The ground state's Fermi level lies less than 0.1 eV above a gap of about 0.6 eV, with 2 electrons between them for every 36 atoms, and less than 0.1 eV below a gap of about 0.3 eV, with 2 holes between them for every 36 atoms. r²SCAN puts the filled 5f levels of uranium too high and the empty ones too low, which can close a gap."]}, "run_times": {"this_property": ["HSE06 single point with band energies, with its SCF unconverged (36 atoms, 24 k-points, bands at 5 k-points, spin-polarised): 7.3 min on 32 vCPUs (Intel Xeon).", "HSE06 single point with band energies, 2 runs (36 atoms, 24 k-points, bands at 5 k-points, spin-polarised): 3.3 to 3.7 h each on 32 vCPUs.", "PBEsol+U single point, 6 runs (36 atoms, 4 k-points, spin-polarised): 35 s to 6.4 min each on 4 vCPUs, summing to 17 min.", "PBEsol+U search for the lowest filling of the orbitals (36 atoms, 4 k-points, spin-polarised, light settings): 8.8 min on 16 vCPUs (Intel Xeon).", "PBEsol+U single point, with its SCF unconverged (36 atoms, 4 k-points, spin-polarised): 2.0 min on 4 vCPUs (AMD EPYC).", "Together these used 231 vCPU-hours."]}}